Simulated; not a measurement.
{"material": "LaPt₂ on AlGaAs₂(110)", "family": "metallic compounds on III–V and II–VI semiconductors", "design": {"semiconductor": "AlGaAs2", "face": "(110)", "contact": "LaPt2"}, "name": "LaPt₂ on AlGaAs₂(110)", "semiconductor": "AlGaAs2", "semiconductor_face": "(110)", "contact": "LaPt2", "contact_structure": "relaxed from COD 1523578", "contact_space_group": "Fd-3m", "spin": "none, so any magnetic order is left out", "terminating_element": null, "segregated_element": null, "method": "Periodic cells of alternating semiconductor and contact, each with two interfaces and its own orientation of the contact, which takes the strain. The learned potential PET-MAD chose each cell's endings and arrangement. Our DFT code then relaxed all but the semiconductor's middle in r²SCAN (PAW, 480 eV). A barrier joins r²SCAN's Fermi level to the bulk's HSE06 band edges through the electrostatic potential in that middle, with spin–orbit coupling in the valence edge. It and the interface energy are means of the cell's two interfaces. The interface energy is against the bulk semiconductor and the strained contact, whose strain energy is the learned potential's, at the chemical potentials given, which are in the middle of any range that is left free, and against the pure element for any added atoms. That with no reservoir has each cell at the potentials that favour it least, of those that the two crystals allow with the difference between the two mixed elements held as given. A relaxation has settled once its forces are under 0.12 eV/Å and the next step promises under 0.03 eV, or once they are under 0.35 eV/Å and two steps have gained under 0.03 eV.", "check_against_measurements": {"summary": "This method failed its comparison with measurements on such contacts. Against 47 published barriers of cleanly laid contacts on III–V crystals, nearly all pure metals and two on an antimony-covered face, it was 0.30 eV off (root mean square), and 0.19 eV too low on average. The difference between two contacts on one crystal was 0.22 eV off, which is worse than the 0.17 eV of predicting none, though the difference between two semiconductors under one metal did beat that. These compounds, the ordered alloys and interface energies are unchecked. So these values are this method's, and aren't known to be a real contact's.", "properties": {}}, "notes": ["arsenic's chemical potential is against its layers as r²SCAN relaxed them, which lie much further apart than in grey arsenic", "every interface is clean and at 0 K; the search lets the outer 3 to 4 Å of each crystal mix, which for a reactive metal can take up most or all of the contact, as that may be only 11 Å thick", "the search is short and can miss the lowest arrangement, and the barriers have no image lowering or band bending", "the k-mesh is shifted to leave out the zone's centre, so states at a band's very edge aren't sampled; a negative barrier means that the Fermi level lies in the band, and its size is rough", "VASP supplied the band edges' small steps from the k-mesh to the true extrema, and the spin–orbit shift", "the two mixed elements' chemical potentials differ as the energies of formation of AlAs and GaAs do, or as nearly as the contact allows", "AlGaAs₂ is an ordered crystal, which stands for the alloy with equal parts", "a parent compound's calculated gap is 0.2 to 0.4 eV too narrow, so this crystal's is probably narrower than the real alloy's"], "caution": "Some of these results are doubtful; see the notes after them.", "electron_barrier_eV": 0.88, "hole_barrier_eV": 0.86, "hse06_band_gap_eV": 1.74, "interface_energy_J_per_m2": 0.33, "interface_energy_with_no_reservoir_J_per_m2": 0.73, "values_are": "means over the cells", "cells_without_a_result": 0, "barrier_standard_error_eV": 0.08, "barrier_standard_error_is": "from the 0.14 eV by which such a contact's cells usually scatter", "chemical_potentials_against_the_elements_eV": {"Al": -0.79, "Ga": -0.45, "As": -0.45, "La": -1.74, "Pt": -0.87}, "cells": [{"contact_face": "(100)", "contact_strains_percent": [2.5, -3.2], "area_angstrom2": 91.0, "formula": "Al29As53Ga24La24Pt44", "electron_barrier_eV": 0.89, "hole_barrier_eV": 0.85, "interface_energy_J_per_m2": 0.25, "k_mesh": [6, 2, 1], "largest_force_eV_per_angstrom": 0.071, "relaxation_settled": true, "thickest_mixed_layer_angstrom": 2.7, "contact_atoms": 68, "contact_atoms_over_3.6_angstrom_from_the_semiconductors": 37, "structure_from_the_learned_potential": {"lattice_angstrom": [[0.0, 5.667, 0.0], [-16.059, 0.0, 0.0], [0.035, -0.183, 42.035]], "species": ["Pt", "Pt", "Pt", "Pt", "Pt", "Pt", "La", "La", "La", "Pt", "Pt", "Pt", "Pt", "Pt", "Pt", "As", "Al", "Al", "La", "Al", "La", "La", "Pt", "Pt", "As", "As", "As", "Al", "As", "As", "As", "Ga", "Ga", "As", "Ga", "Ga", "Al", "Al", "Al", "Al", "As", "As", "As", "As", "Ga", "As", "Ga", "As", "Ga", "As", "Ga", "As", "Al", "Al", "Al", "Al", "As", "As", "As", "As", "Ga", "As", "Ga", "As", "Ga", "As", "Ga", "As", "Al", "Al", "Al", "Al", "As", "As", "As", "As", "Ga", "As", "Ga", "As", "Ga", "As", "Ga", "As", "Al", "Al", "Al", "Al", "As", "As", "As", "As", "Ga", "As", "Ga", "As", "Ga", "As", "Ga", "As", "As", "As", "As", "As", "Al", "Al", "Al", "Al", "Ga", "Ga", "Ga", "Ga", "As", "As", "As", "As", "As", "As", "As", "As", "Al", "La", "La", "Pt", "Al", "La", "Al", "Al", "La", "As", "Pt", "Pt", "Pt", "Pt", "Pt", "Al", "La", "La", "Pt", "Pt", "Pt", "Pt", "Pt", "Pt", "La", "La", "La", "Pt", "Pt", "Pt", "Pt", "Pt", "Pt", "La", "La", "La", "Pt", "Pt", "Pt", "Pt", "Pt", "Pt", "La", "La", "La", "Pt", "Pt", "Pt", "Pt", "Pt", "Pt", "La", "La", "La"], "cartesian_positions_angstrom": [[-10.182, 1.512, -17.204], [-12.846, 1.521, -17.184], [-2.099, 1.39, -17.025], [-15.507, 1.512, -17.09], [-4.82, 1.459, -16.938], [-7.506, 1.514, -16.884], [-11.626, 4.364, -15.905], [-0.692, 4.371, -15.79], [-6.265, 4.389, -15.06], [-3.246, 2.914, -15.083], [-9.164, 5.845, -15.058], [-9.17, 2.872, -15.047], [-14.112, 5.859, -15.123], [-14.12, 2.843, -15.107], [-3.274, 5.722, -14.893], [-5.223, 1.592, -13.966], [-9.6, 4.374, -13.189], [-14.082, 4.367, -13.235], [-11.996, 1.516, -13.099], [-2.692, 4.181, -12.944], [-0.104, 1.536, -12.966], [-7.935, 1.538, -12.634], [-3.045, 1.739, -12.434], [-4.84, 5.245, -12.283], [-11.871, 4.311, -12.021], [-0.207, 4.345, -12.038], [-7.367, 4.388, -11.881], [-5.047, 2.946, -11.639], [-14.03, 1.463, -10.305], [-10.021, 1.468, -10.214], [-2.043, 1.409, -10.156], [-4.033, 5.617, -9.964], [0.023, 5.67, -9.971], [-5.986, 1.495, -9.847], [-12.033, 5.673, -9.958], [-8.038, 5.679, -9.846], [-14.048, 2.757, -8.149], [-10.06, 2.772, -8.096], [-2.002, 2.803, -8.087], [-6.016, 2.915, -7.914], [-16.044, 4.209, -8.024], [-12.052, 4.203, -8.019], [-3.983, 4.217, -7.981], [-8.066, 4.212, -7.954], [-12.044, 0.0, -6.022], [-14.051, 1.422, -6.022], [-8.029, 0.0, -6.022], [-10.037, 1.422, -6.022], [-4.015, 0.0, -6.022], [-6.022, 1.422, -6.022], [0.0, 0.0, -6.022], [-2.007, 1.422, -6.022], [-14.051, 2.833, -4.015], [-10.037, 2.833, -4.015], [-6.022, 2.833, -4.015], [-2.007, 2.833, -4.015], [-12.044, 4.245, -4.015], [-8.029, 4.245, -4.015], [-4.015, 4.245, -4.015], [0.0, 4.245, -4.015], [-12.044, 0.0, -2.007], [-14.051, 1.422, -2.007], [-8.029, 0.0, -2.007], [-10.037, 1.422, -2.007], [-4.015, 0.0, -2.007], [-6.022, 1.422, -2.007], [0.0, 0.0, -2.007], [-2.007, 1.422, -2.007], [-14.051, 2.833, 0.0], [-10.037, 2.833, 0.0], [-6.022, 2.833, 0.0], [-2.007, 2.833, 0.0], [-12.044, 4.245, 0.0], [-8.029, 4.245, 0.0], [-4.015, 4.245, 0.0], [0.0, 4.245, 0.0], [-12.044, 0.0, 2.007], [-14.051, 1.422, 2.007], [-8.029, 0.0, 2.007], [-10.037, 1.422, 2.007], [-4.015, 0.0, 2.007], [-6.022, 1.422, 2.007], [0.0, 0.0, 2.007], [-2.007, 1.422, 2.007], [-14.051, 2.833, 4.015], [-10.037, 2.833, 4.015], [-6.022, 2.833, 4.015], [-2.007, 2.833, 4.015], [-12.044, 4.245, 4.015], [-8.029, 4.245, 4.015], [-4.015, 4.245, 4.015], [0.0, 4.245, 4.015], [-12.044, 0.0, 6.022], [-14.051, 1.422, 6.022], [-8.029, 0.0, 6.022], [-10.037, 1.422, 6.022], [-4.015, 0.0, 6.022], [-6.022, 1.422, 6.022], [0.0, 0.0, 6.022], [-2.007, 1.422, 6.022], [-0.034, 4.23, 7.963], [-12.014, 4.19, 7.928], [-4.042, 4.188, 8.0], [-8.009, 4.188, 7.999], [-14.066, 2.9, 7.976], [-2.041, 2.787, 8.082], [-10.004, 2.784, 8.119], [-6.023, 2.731, 8.154], [-12.036, 5.786, 9.697], [-0.01, 5.718, 9.847], [-8.014, 5.621, 9.942], [-4.034, 5.636, 9.946], [-14.017, 1.577, 10.001], [-2.046, 1.454, 10.159], [-10.028, 1.428, 10.238], [-6.014, 1.409, 10.296], [-15.7, 4.485, 11.916], [-8.046, 4.128, 11.972], [-3.929, 4.244, 11.996], [-12.159, 4.85, 11.901], [-13.013, 2.536, 12.218], [-0.113, 1.687, 12.577], [-7.933, 1.318, 12.998], [-10.985, 1.324, 12.885], [-10.309, 3.766, 13.017], [-3.939, 1.459, 13.258], [-1.762, 4.408, 13.173], [-5.992, 4.235, 13.359], [-13.807, 5.235, 14.395], [-14.336, 2.438, 15.116], [-1.311, 5.797, 15.073], [-1.413, 2.777, 14.974], [-10.964, 5.053, 15.079], [-6.039, 2.7, 15.234], [-6.056, 5.715, 15.26], [-11.398, 2.273, 15.119], [-8.577, 4.119, 16.061], [-3.572, 4.294, 16.139], [-12.832, 1.26, 16.968], [-7.456, 1.342, 17.227], [-2.132, 1.433, 17.317], [-10.117, 1.358, 17.074], [-15.521, 1.16, 17.002], [-4.799, 1.396, 17.339], [-11.766, 4.08, 17.857], [-6.119, 4.177, 18.34], [-0.235, 4.047, 17.54], [-8.804, 5.533, 19.092], [-3.47, 5.579, 19.23], [-14.171, 5.517, 19.072], [-8.838, 2.744, 19.11], [-3.466, 2.796, 19.249], [-14.165, 2.601, 19.112], [-11.427, 1.255, 19.923], [-6.129, 1.341, 20.196], [-0.833, 1.247, 19.947], [-7.518, 4.133, 21.171], [-2.158, 4.16, 21.177], [-12.852, 4.119, 21.0], [-10.185, 4.152, 20.998], [-4.828, 4.174, 21.194], [-15.552, 4.076, 21.016], [-8.829, 1.316, 22.137], [-3.424, 1.312, 22.244], [-14.179, 1.282, 22.006], [-6.144, 2.717, 23.15], [-0.814, 2.716, 23.062], [-11.487, 2.738, 22.926], [-6.172, 5.578, 23.152], [-0.737, 5.505, 23.058], [-11.499, 5.523, 22.959], [-8.667, 4.151, 24.174], [-3.603, 4.149, 24.28], [-14.182, 4.126, 23.912]]}, "structure_relaxed_in_r2scan": {"lattice_angstrom": [[0.0, 5.667, 0.0], [-16.059, 0.0, 0.0], [-0.01, -0.185, 42.001]], "species": ["Pt", "Pt", "Pt", "Pt", "Pt", "Pt", "La", "La", "La", "Pt", "Pt", "Pt", "Pt", "Pt", "Pt", "As", "Al", "Al", "La", "Al", "La", "La", "Pt", "Pt", "As", "As", "As", "Al", "As", "As", "As", "Ga", "Ga", "As", "Ga", "Ga", "Al", "Al", "Al", "Al", "As", "As", "As", "As", "Ga", "As", "Ga", "As", "Ga", "As", "Ga", "As", "Al", "Al", "Al", "Al", "As", "As", "As", "As", "Ga", "As", "Ga", "As", "Ga", "As", "Ga", "As", "Al", "Al", "Al", "Al", "As", "As", "As", "As", "Ga", "As", "Ga", "As", "Ga", "As", "Ga", "As", "Al", "Al", "Al", "Al", "As", "As", "As", "As", "Ga", "As", "Ga", "As", "Ga", "As", "Ga", "As", "As", "As", "As", "As", "Al", "Al", "Al", "Al", "Ga", "Ga", "Ga", "Ga", "As", "As", "As", "As", "As", "As", "As", "As", "Al", "La", "La", "Pt", "Al", "La", "Al", "Al", "La", "As", "Pt", "Pt", "Pt", "Pt", "Pt", "Al", "La", "La", "Pt", "Pt", "Pt", "Pt", "Pt", "Pt", "La", "La", "La", "Pt", "Pt", "Pt", "Pt", "Pt", "Pt", "La", "La", "La", "Pt", "Pt", "Pt", "Pt", "Pt", "Pt", "La", "La", "La", "Pt", "Pt", "Pt", "Pt", "Pt", "Pt", "La", "La", "La"], "cartesian_positions_angstrom": [[-10.132, 1.537, -17.23], [-12.786, 1.544, -17.183], [-2.036, 1.443, -17.067], [-15.451, 1.502, -17.121], [-4.79, 1.489, -16.867], [-7.47, 1.506, -16.842], [-11.58, 4.387, -15.928], [-0.655, 4.386, -15.859], [-6.276, 4.436, -15.024], [-3.09, 2.88, -15.067], [-9.161, 5.907, -15.041], [-9.155, 2.874, -15.059], [-14.069, 5.89, -15.145], [-14.083, 2.84, -15.138], [-3.136, 5.782, -14.9], [-5.188, 1.677, -13.944], [-9.634, 4.387, -13.232], [-14.075, 4.373, -13.288], [-11.968, 1.529, -13.116], [-2.679, 4.252, -12.996], [-0.175, 1.559, -13.143], [-7.937, 1.564, -12.622], [-3.076, 1.827, -12.396], [-4.83, 5.318, -12.259], [-11.887, 4.31, -12.021], [-0.202, 4.364, -12.072], [-7.43, 4.404, -11.875], [-5.079, 3.024, -11.62], [-14.035, 1.467, -10.301], [-10.032, 1.462, -10.206], [-2.069, 1.399, -10.147], [-4.039, 5.614, -9.932], [0.031, 5.672, -9.998], [-5.996, 1.494, -9.879], [-12.049, 5.666, -9.954], [-8.053, 5.68, -9.826], [-14.058, 2.752, -8.154], [-10.067, 2.768, -8.101], [-2.001, 2.799, -8.09], [-6.024, 2.893, -7.927], [-16.053, 4.218, -8.028], [-12.06, 4.202, -8.01], [-3.996, 4.202, -7.968], [-8.066, 4.205, -7.944], [-12.044, 0.0, -6.022], [-14.051, 1.422, -6.022], [-8.029, 0.0, -6.022], [-10.037, 1.422, -6.022], [-4.015, 0.0, -6.022], [-6.022, 1.422, -6.022], [0.0, 0.0, -6.022], [-2.007, 1.422, -6.022], [-14.051, 2.833, -4.015], [-10.037, 2.833, -4.015], [-6.022, 2.833, -4.015], [-2.007, 2.833, -4.015], [-12.044, 4.245, -4.015], [-8.029, 4.245, -4.015], [-4.015, 4.245, -4.015], [0.0, 4.245, -4.015], [-12.044, 0.0, -2.007], [-14.051, 1.422, -2.007], [-8.029, 0.0, -2.007], [-10.037, 1.422, -2.007], [-4.015, 0.0, -2.007], [-6.022, 1.422, -2.007], [0.0, 0.0, -2.007], [-2.007, 1.422, -2.007], [-14.051, 2.833, 0.0], [-10.037, 2.833, 0.0], [-6.022, 2.833, 0.0], [-2.007, 2.833, 0.0], [-12.044, 4.245, 0.0], [-8.029, 4.245, 0.0], [-4.015, 4.245, 0.0], [0.0, 4.245, 0.0], [-12.044, 0.0, 2.007], [-14.051, 1.422, 2.007], [-8.029, 0.0, 2.007], [-10.037, 1.422, 2.007], [-4.015, 0.0, 2.007], [-6.022, 1.422, 2.007], [0.0, 0.0, 2.007], [-2.007, 1.422, 2.007], [-14.051, 2.833, 4.015], [-10.037, 2.833, 4.015], [-6.022, 2.833, 4.015], [-2.007, 2.833, 4.015], [-12.044, 4.245, 4.015], [-8.029, 4.245, 4.015], [-4.015, 4.245, 4.015], [0.0, 4.245, 4.015], [-12.044, 0.0, 6.022], [-14.051, 1.422, 6.022], [-8.029, 0.0, 6.022], [-10.037, 1.422, 6.022], [-4.015, 0.0, 6.022], [-6.022, 1.422, 6.022], [0.0, 0.0, 6.022], [-2.007, 1.422, 6.022], [-0.035, 4.206, 7.941], [-12.006, 4.202, 7.948], [-4.038, 4.189, 8.001], [-7.994, 4.182, 7.985], [-14.05, 2.897, 7.98], [-2.045, 2.778, 8.089], [-9.992, 2.783, 8.108], [-6.015, 2.722, 8.155], [-12.015, 5.795, 9.747], [-0.011, 5.675, 9.826], [-8.017, 5.619, 9.927], [-4.027, 5.618, 9.968], [-14.025, 1.558, 9.988], [-2.039, 1.444, 10.16], [-10.003, 1.448, 10.2], [-6.007, 1.405, 10.29], [-15.727, 4.483, 11.922], [-8.061, 4.171, 11.994], [-3.915, 4.248, 12.025], [-12.202, 4.927, 11.98], [-12.918, 2.582, 12.122], [-0.059, 1.69, 12.514], [-7.932, 1.368, 12.967], [-10.982, 1.392, 12.936], [-10.339, 3.818, 13.052], [-3.905, 1.47, 13.298], [-1.742, 4.395, 13.251], [-5.989, 4.248, 13.405], [-13.905, 5.164, 14.434], [-14.474, 2.361, 15.13], [-1.287, 5.824, 15.11], [-1.341, 2.77, 15.018], [-10.996, 5.091, 15.113], [-6.037, 2.696, 15.251], [-6.041, 5.756, 15.272], [-11.326, 2.278, 15.165], [-8.539, 4.183, 16.096], [-3.535, 4.288, 16.156], [-12.858, 1.261, 16.9], [-7.463, 1.354, 17.243], [-2.146, 1.453, 17.365], [-10.111, 1.382, 17.142], [-15.567, 1.201, 17.108], [-4.809, 1.406, 17.353], [-11.735, 4.105, 17.865], [-6.081, 4.186, 18.311], [-0.314, 4.104, 17.658], [-8.807, 5.536, 19.107], [-3.489, 5.597, 19.25], [-14.146, 5.547, 19.062], [-8.812, 2.751, 19.139], [-3.492, 2.798, 19.274], [-14.136, 2.627, 19.081], [-11.438, 1.28, 19.934], [-6.136, 1.345, 20.156], [-0.84, 1.292, 19.991], [-7.477, 4.146, 21.165], [-2.124, 4.178, 21.126], [-12.815, 4.14, 20.964], [-10.146, 4.176, 21.023], [-4.796, 4.176, 21.243], [-15.504, 4.11, 21.004], [-8.788, 1.328, 22.121], [-3.487, 1.327, 22.262], [-14.174, 1.299, 21.989], [-6.165, 2.749, 23.186], [-0.794, 2.712, 22.988], [-11.492, 2.746, 22.891], [-6.18, 5.594, 23.166], [-0.753, 5.525, 22.998], [-11.508, 5.545, 22.925], [-8.695, 4.174, 24.144], [-3.585, 4.17, 24.291], [-14.169, 4.145, 23.875]]}}, {"contact_face": "(110)", "contact_strains_percent": [2.7, 2.5], "area_angstrom2": 45.5, "formula": "Al14As28Ga13La13Pt23", "electron_barrier_eV": 0.99, "hole_barrier_eV": 0.75, "interface_energy_J_per_m2": 0.32, "rough_electron_barriers_at_the_semiconductors_upper_and_lower_faces_from_the_field_in_its_middle_eV": [1.12, 0.87], "k_mesh": [6, 4, 1], "largest_force_eV_per_angstrom": 0.066, "relaxation_settled": true, "thickest_mixed_layer_angstrom": 2.3, "contact_atoms": 36, "contact_atoms_over_3.6_angstrom_from_the_semiconductors": 21, "structure_from_the_learned_potential": {"lattice_angstrom": [[0.0, 5.667, 0.0], [-8.029, 0.0, 0.0], [2.175, -0.153, 44.479]], "species": ["Pt", "Pt", "La", "La", "Pt", "Pt", "La", "Pt", "Pt", "As", "Ga", "Al", "Pt", "Al", "La", "As", "Al", "As", "As", "As", "Ga", "Ga", "Al", "Al", "As", "As", "Ga", "As", "Ga", "As", "Al", "Al", "As", "As", "Ga", "As", "Ga", "As", "Al", "Al", "As", "As", "Ga", "As", "Ga", "As", "Al", "Al", "As", "As", "Ga", "As", "Ga", "As", "As", "Al", "As", "Al", "Ga", "Ga", "As", "As", "La", "As", "As", "La", "Al", "As", "Pt", "Pt", "La", "Pt", "Pt", "La", "La", "Pt", "Pt", "Pt", "Pt", "Pt", "La", "Pt", "La", "Pt", "Pt", "Pt", "La", "Pt", "La", "Pt", "Pt"], "cartesian_positions_angstrom": [[-0.87, 2.87, -18.62], [-0.89, 5.657, -18.565], [-5.846, 4.284, -18.535], [-3.54, 1.48, -17.789], [-6.918, 1.444, -17.25], [-3.14, 4.434, -17.106], [-0.249, 4.226, -15.87], [-5.312, 5.62, -15.485], [-5.238, 2.836, -15.423], [-2.639, 2.526, -15.007], [-7.145, 1.428, -14.708], [-3.151, 4.922, -14.503], [-1.318, 0.864, -13.78], [-5.892, 4.247, -13.488], [-4.453, 1.428, -12.659], [-0.098, 4.793, -12.402], [-1.607, 2.819, -12.223], [-3.883, 4.245, -11.932], [-6.05, 1.503, -10.112], [-2.014, 1.475, -10.086], [-8.013, 5.716, -10.058], [-4.075, 5.67, -9.862], [-6.042, 2.801, -8.047], [-1.982, 2.831, -8.033], [0.006, 4.248, -8.073], [-4.012, 4.191, -7.968], [-4.015, 0.0, -6.022], [-6.022, 1.422, -6.022], [0.0, 0.0, -6.022], [-2.007, 1.422, -6.022], [-6.022, 2.833, -4.015], [-2.007, 2.833, -4.015], [-4.015, 4.245, -4.015], [0.0, 4.245, -4.015], [-4.015, 0.0, -2.007], [-6.022, 1.422, -2.007], [0.0, 0.0, -2.007], [-2.007, 1.422, -2.007], [-6.022, 2.833, 0.0], [-2.007, 2.833, 0.0], [-4.015, 4.245, 0.0], [0.0, 4.245, 0.0], [-4.015, 0.0, 2.007], [-6.022, 1.422, 2.007], [0.0, 0.0, 2.007], [-2.007, 1.422, 2.007], [-6.022, 2.833, 4.015], [-2.007, 2.833, 4.015], [-4.015, 4.245, 4.015], [0.0, 4.245, 4.015], [-4.015, 0.0, 6.022], [-6.022, 1.422, 6.022], [0.0, 0.0, 6.022], [-2.007, 1.422, 6.022], [-7.985, 4.212, 7.957], [-2.006, 2.92, 7.942], [-4.053, 4.284, 8.158], [-6.029, 2.746, 8.095], [-0.154, 5.453, 10.021], [-3.913, 0.367, 9.989], [-1.83, 1.603, 9.917], [-6.167, 1.443, 10.235], [-5.977, 4.112, 11.888], [-3.401, 5.46, 12.449], [-3.436, 2.644, 12.536], [-0.743, 1.239, 12.679], [-4.911, 1.271, 13.938], [-0.382, 4.092, 14.011], [-6.573, 5.472, 14.941], [-6.624, 2.67, 14.965], [-3.49, 4.072, 15.23], [-4.747, 1.246, 16.453], [-0.768, 4.11, 16.507], [-0.197, 1.262, 17.18], [-5.933, 4.087, 17.872], [-2.874, 2.682, 17.942], [-2.869, 5.5, 17.944], [-0.777, 4.082, 19.188], [-4.904, 1.251, 19.179], [-6.836, 2.649, 20.561], [-1.699, 1.254, 20.459], [-6.828, 5.517, 20.567], [-3.775, 4.09, 20.605], [-4.795, 1.259, 21.872], [-0.791, 4.081, 21.913], [-2.793, 5.517, 23.223], [-5.875, 4.086, 23.226], [-2.798, 2.658, 23.245], [-7.948, 1.254, 23.362], [-0.804, 4.079, 24.639], [-4.782, 1.228, 24.549]]}, "structure_relaxed_in_r2scan": {"lattice_angstrom": [[0.0, 5.667, 0.0], [-8.029, 0.0, 0.0], [2.204, -0.219, 44.462]], "species": ["Pt", "Pt", "La", "La", "Pt", "Pt", "La", "Pt", "Pt", "As", "Ga", "Al", "Pt", "Al", "La", "As", "Al", "As", "As", "As", "Ga", "Ga", "Al", "Al", "As", "As", "Ga", "As", "Ga", "As", "Al", "Al", "As", "As", "Ga", "As", "Ga", "As", "Al", "Al", "As", "As", "Ga", "As", "Ga", "As", "Al", "Al", "As", "As", "Ga", "As", "Ga", "As", "As", "Al", "As", "Al", "Ga", "Ga", "As", "As", "La", "As", "As", "La", "Al", "As", "Pt", "Pt", "La", "Pt", "Pt", "La", "La", "Pt", "Pt", "Pt", "Pt", "Pt", "La", "Pt", "La", "Pt", "Pt", "Pt", "La", "Pt", "La", "Pt", "Pt"], "cartesian_positions_angstrom": [[-0.909, 2.894, -18.62], [-0.897, 5.705, -18.579], [-5.842, 4.29, -18.526], [-3.529, 1.461, -17.686], [-6.994, 1.439, -17.22], [-3.15, 4.41, -17.108], [-0.228, 4.26, -15.902], [-5.304, 5.632, -15.476], [-5.211, 2.834, -15.451], [-2.607, 2.584, -15.04], [-7.125, 1.477, -14.68], [-3.167, 4.89, -14.449], [-1.342, 0.868, -13.819], [-5.927, 4.23, -13.507], [-4.414, 1.432, -12.691], [-0.161, 4.778, -12.425], [-1.57, 2.763, -12.203], [-3.93, 4.24, -11.947], [-6.024, 1.502, -10.124], [-1.998, 1.467, -10.059], [-7.991, 5.716, -10.086], [-4.052, 5.671, -9.856], [-6.036, 2.796, -8.062], [-1.974, 2.837, -8.031], [0.014, 4.258, -8.077], [-4.008, 4.195, -7.963], [-4.015, 0.0, -6.022], [-6.022, 1.422, -6.022], [0.0, 0.0, -6.022], [-2.007, 1.422, -6.022], [-6.022, 2.833, -4.015], [-2.007, 2.833, -4.015], [-4.015, 4.245, -4.015], [0.0, 4.245, -4.015], [-4.015, 0.0, -2.007], [-6.022, 1.422, -2.007], [0.0, 0.0, -2.007], [-2.007, 1.422, -2.007], [-6.022, 2.833, 0.0], [-2.007, 2.833, 0.0], [-4.015, 4.245, 0.0], [0.0, 4.245, 0.0], [-4.015, 0.0, 2.007], [-6.022, 1.422, 2.007], [0.0, 0.0, 2.007], [-2.007, 1.422, 2.007], [-6.022, 2.833, 4.015], [-2.007, 2.833, 4.015], [-4.015, 4.245, 4.015], [0.0, 4.245, 4.015], [-4.015, 0.0, 6.022], [-6.022, 1.422, 6.022], [0.0, 0.0, 6.022], [-2.007, 1.422, 6.022], [-7.992, 4.223, 7.953], [-1.998, 2.912, 7.951], [-4.058, 4.27, 8.123], [-6.052, 2.754, 8.088], [-0.155, 5.422, 10.045], [-3.913, 0.352, 9.932], [-1.812, 1.571, 9.906], [-6.17, 1.46, 10.228], [-6.036, 4.117, 11.92], [-3.429, 5.467, 12.476], [-3.473, 2.586, 12.593], [-0.76, 1.242, 12.721], [-4.929, 1.26, 14.106], [-0.379, 4.074, 14.1], [-6.631, 5.481, 15.054], [-6.656, 2.66, 15.094], [-3.527, 4.056, 15.327], [-4.685, 1.22, 16.538], [-0.805, 4.09, 16.574], [-0.073, 1.258, 17.364], [-5.907, 4.09, 17.933], [-2.839, 2.657, 18.0], [-2.835, 5.51, 18.007], [-0.793, 4.085, 19.25], [-4.907, 1.263, 19.208], [-6.839, 2.644, 20.569], [-1.716, 1.245, 20.52], [-6.838, 5.527, 20.567], [-3.786, 4.082, 20.629], [-4.832, 1.246, 21.909], [-0.8, 4.082, 21.932], [-2.791, 5.531, 23.227], [-5.86, 4.109, 23.244], [-2.812, 2.656, 23.249], [-7.958, 1.277, 23.389], [-0.776, 4.097, 24.624], [-4.753, 1.248, 24.575]]}}, {"contact_face": "(100)", "contact_strains_percent": [2.7, -3.4], "area_angstrom2": 91.0, "formula": "Al26As52Ga25La23Pt42", "electron_barrier_eV": 0.76, "hole_barrier_eV": 0.98, "interface_energy_J_per_m2": 0.41, "rough_electron_barriers_at_the_semiconductors_upper_and_lower_faces_from_the_field_in_its_middle_eV": [0.85, 0.67], "k_mesh": [4, 2, 1], "largest_force_eV_per_angstrom": 0.118, "relaxation_settled": true, "thickest_mixed_layer_angstrom": 1.8, "contact_atoms": 65, "contact_atoms_over_3.6_angstrom_from_the_semiconductors": 41, "structure_from_the_learned_potential": {"lattice_angstrom": [[-8.029, 0.0, 0.0], [-4.015, -11.333, 0.0], [2.086, -4.404, 40.531]], "species": ["Pt", "Pt", "Pt", "Pt", "Pt", "Pt", "La", "La", "La", "Pt", "Pt", "Pt", "Pt", "Pt", "Pt", "Ga", "La", "La", "As", "Al", "Al", "As", "As", "As", "La", "As", "As", "As", "Ga", "As", "Ga", "Ga", "Ga", "Al", "Al", "Al", "As", "Al", "As", "As", "As", "Ga", "As", "Ga", "As", "Ga", "As", "Ga", "As", "Al", "Al", "Al", "Al", "As", "As", "As", "As", "Ga", "As", "Ga", "As", "Ga", "As", "Ga", "As", "Al", "Al", "Al", "Al", "As", "As", "As", "As", "Ga", "As", "Ga", "As", "Ga", "As", "Ga", "As", "Al", "Al", "Al", "Al", "As", "As", "As", "As", "Ga", "As", "Ga", "As", "Ga", "As", "Ga", "As", "As", "As", "As", "As", "Al", "Al", "Al", "Al", "Ga", "Ga", "Ga", "Ga", "As", "As", "As", "As", "As", "As", "As", "As", "Al", "Al", "Al", "Al", "La", "La", "Pt", "Pt", "Pt", "Pt", "Pt", "Pt", "La", "La", "La", "Pt", "Pt", "Pt", "Pt", "Pt", "Pt", "La", "La", "La", "Pt", "Pt", "Pt", "Pt", "Pt", "Pt", "La", "La", "La", "Pt", "Pt", "Pt", "Pt", "Pt", "Pt", "La", "La", "La", "Pt", "Pt", "Pt", "Pt", "Pt", "Pt", "La", "La", "La"], "cartesian_positions_angstrom": [[-2.875, -2.126, -16.346], [-8.944, -7.646, -16.324], [-6.911, -5.771, -16.335], [-0.831, -0.196, -16.251], [-10.775, -9.65, -16.253], [-4.98, -3.899, -16.214], [-3.921, -6.612, -15.209], [-7.725, -10.556, -15.235], [-8.195, -2.869, -14.978], [-4.767, -9.368, -14.466], [-6.95, -7.684, -14.363], [-4.9, -2.056, -14.288], [-8.842, -5.754, -14.312], [-2.987, -3.899, -14.202], [-6.912, -0.146, -14.131], [-1.368, -0.192, -13.524], [-10.05, -8.752, -13.001], [-5.979, -4.667, -12.926], [-4.817, -0.188, -12.655], [-2.202, -5.312, -12.379], [-5.824, -8.574, -12.369], [-7.87, -1.61, -12.101], [-7.977, -6.878, -12.029], [-4.096, -6.858, -11.888], [-2.888, -2.167, -11.755], [-6.092, -9.952, -10.256], [-10.25, -9.697, -10.087], [-5.847, -4.015, -10.019], [-8.029, -0.04, -10.111], [-1.866, -4.385, -9.973], [-4.3, 0.242, -10.089], [-7.746, -5.615, -9.907], [-4.015, -5.626, -9.773], [-6.039, -8.605, -8.095], [-2.002, -2.812, -8.023], [-10.059, -8.485, -8.008], [-4.019, -1.368, -8.15], [-6.019, -2.772, -7.97], [-8.043, -1.401, -8.049], [-7.986, -7.135, -8.012], [-4.062, -7.163, -7.929], [-8.029, -5.667, -6.022], [-10.037, -9.911, -6.022], [-4.015, -5.667, -6.022], [-6.022, -9.911, -6.022], [-4.015, 0.0, -6.022], [-6.022, -4.245, -6.022], [0.0, 0.0, -6.022], [-2.007, -4.245, -6.022], [-10.037, -8.5, -4.015], [-6.022, -8.5, -4.015], [-6.022, -2.833, -4.015], [-2.007, -2.833, -4.015], [-8.029, -7.089, -4.015], [-4.015, -7.089, -4.015], [-4.015, -1.422, -4.015], [-8.029, -1.422, -4.015], [-8.029, -5.667, -2.007], [-10.037, -9.911, -2.007], [-4.015, -5.667, -2.007], [-6.022, -9.911, -2.007], [-4.015, 0.0, -2.007], [-6.022, -4.245, -2.007], [0.0, 0.0, -2.007], [-2.007, -4.245, -2.007], [-10.037, -8.5, 0.0], [-6.022, -8.5, 0.0], [-6.022, -2.833, 0.0], [-2.007, -2.833, 0.0], [-8.029, -7.089, 0.0], [-4.015, -7.089, 0.0], [-4.015, -1.422, 0.0], [-8.029, -1.422, 0.0], [-8.029, -5.667, 2.007], [-10.037, -9.911, 2.007], [-4.015, -5.667, 2.007], [-6.022, -9.911, 2.007], [-4.015, 0.0, 2.007], [-6.022, -4.245, 2.007], [0.0, 0.0, 2.007], [-2.007, -4.245, 2.007], [-10.037, -8.5, 4.015], [-6.022, -8.5, 4.015], [-6.022, -2.833, 4.015], [-2.007, -2.833, 4.015], [-8.029, -7.089, 4.015], [-4.015, -7.089, 4.015], [-4.015, -1.422, 4.015], [-8.029, -1.422, 4.015], [-8.029, -5.667, 6.022], [-10.037, -9.911, 6.022], [-4.015, -5.667, 6.022], [-6.022, -9.911, 6.022], [-4.015, 0.0, 6.022], [-6.022, -4.245, 6.022], [0.0, 0.0, 6.022], [-2.007, -4.245, 6.022], [-4.005, -7.159, 7.951], [-8.042, -1.394, 8.001], [-4.022, -1.395, 8.055], [-8.03, -7.144, 8.051], [-2.003, -2.795, 8.029], [-6.046, -2.82, 8.03], [-10.027, -8.538, 8.034], [-6.022, -8.548, 8.085], [-4.0, -5.532, 9.721], [-8.076, -0.014, 10.006], [-8.038, -5.688, 10.013], [-3.958, 0.019, 10.075], [-6.041, -4.246, 9.974], [-1.972, -4.201, 10.027], [-10.057, -9.911, 10.143], [-6.017, -9.789, 10.287], [-7.923, -1.703, 11.885], [-4.012, -6.674, 11.811], [-4.021, -1.6, 11.985], [-8.335, -6.891, 12.271], [-6.039, -7.834, 12.34], [-10.446, -8.536, 12.225], [-1.716, -3.359, 12.371], [-6.148, -0.157, 12.536], [-5.813, -3.875, 12.907], [-1.848, 0.188, 13.172], [-10.873, -9.939, 14.216], [-4.695, -0.731, 14.376], [-6.797, -6.317, 14.364], [-8.677, -4.43, 14.358], [-5.118, -8.515, 14.486], [-2.927, -2.832, 14.413], [-3.226, -6.03, 14.615], [-8.206, -8.9, 14.877], [-7.738, -1.782, 15.296], [-4.639, -10.408, 16.334], [-2.72, -0.779, 16.322], [-6.735, -4.546, 16.399], [-4.853, -2.597, 16.394], [-8.828, -6.366, 16.443], [-10.891, -8.31, 16.462], [-1.953, -3.682, 17.178], [-5.689, 0.225, 17.272], [-5.771, -7.322, 17.201], [-4.771, -4.504, 18.366], [-0.804, -0.843, 18.343], [-8.779, -8.342, 18.307], [-2.797, -6.454, 18.408], [-6.818, -2.663, 18.355], [-6.746, -10.202, 18.278], [-3.768, -1.728, 19.308], [-3.816, -9.296, 19.301], [-7.821, -5.454, 19.306], [-4.813, -6.41, 20.313], [-8.795, -2.671, 20.327], [-8.774, -10.234, 20.298], [-2.777, -4.554, 20.356], [-6.806, -0.745, 20.292], [-6.792, -8.316, 20.267], [-5.784, -3.605, 21.319], [-1.805, 0.17, 21.256], [-9.824, -7.385, 21.3], [-8.779, -4.54, 22.308], [-4.83, -0.815, 22.29], [-4.788, -8.332, 22.234], [-6.791, -6.457, 22.281], [-2.754, -2.658, 22.297], [-10.776, -10.184, 22.294], [-7.807, -1.63, 23.245], [-7.762, -9.266, 23.256], [-3.842, -5.541, 23.367]]}, "structure_relaxed_in_r2scan": {"lattice_angstrom": [[-8.029, 0.0, 0.0], [-4.015, -11.333, 0.0], [2.069, -4.401, 40.509]], "species": ["Pt", "Pt", "Pt", "Pt", "Pt", "Pt", "La", "La", "La", "Pt", "Pt", "Pt", "Pt", "Pt", "Pt", "Ga", "La", "La", "As", "Al", "Al", "As", "As", "As", "La", "As", "As", "As", "Ga", "As", "Ga", "Ga", "Ga", "Al", "Al", "Al", "As", "Al", "As", "As", "As", "Ga", "As", "Ga", "As", "Ga", "As", "Ga", "As", "Al", "Al", "Al", "Al", "As", "As", "As", "As", "Ga", "As", "Ga", "As", "Ga", "As", "Ga", "As", "Al", "Al", "Al", "Al", "As", "As", "As", "As", "Ga", "As", "Ga", "As", "Ga", "As", "Ga", "As", "Al", "Al", "Al", "Al", "As", "As", "As", "As", "Ga", "As", "Ga", "As", "Ga", "As", "Ga", "As", "As", "As", "As", "As", "Al", "Al", "Al", "Al", "Ga", "Ga", "Ga", "Ga", "As", "As", "As", "As", "As", "As", "As", "As", "Al", "Al", "Al", "Al", "La", "La", "Pt", "Pt", "Pt", "Pt", "Pt", "Pt", "La", "La", "La", "Pt", "Pt", "Pt", "Pt", "Pt", "Pt", "La", "La", "La", "Pt", "Pt", "Pt", "Pt", "Pt", "Pt", "La", "La", "La", "Pt", "Pt", "Pt", "Pt", "Pt", "Pt", "La", "La", "La", "Pt", "Pt", "Pt", "Pt", "Pt", "Pt", "La", "La", "La"], "cartesian_positions_angstrom": [[-2.814, -2.17, -16.347], [-8.945, -7.665, -16.322], [-6.875, -5.773, -16.314], [-0.829, -0.182, -16.263], [-10.801, -9.624, -16.278], [-4.952, -3.9, -16.247], [-3.896, -6.597, -15.209], [-7.756, -10.551, -15.273], [-8.166, -2.873, -14.982], [-4.756, -9.38, -14.439], [-6.937, -7.727, -14.413], [-4.908, -2.074, -14.307], [-8.836, -5.767, -14.365], [-2.986, -3.883, -14.204], [-6.89, -0.141, -14.178], [-1.381, -0.247, -13.606], [-10.048, -8.726, -13.043], [-5.969, -4.662, -12.915], [-4.798, -0.167, -12.691], [-2.185, -5.317, -12.421], [-5.816, -8.571, -12.368], [-7.886, -1.617, -12.123], [-7.963, -6.866, -12.017], [-4.086, -6.846, -11.87], [-2.895, -2.188, -11.763], [-6.083, -9.92, -10.237], [-10.26, -9.69, -10.116], [-5.857, -4.034, -10.003], [-8.031, -0.047, -10.139], [-1.879, -4.379, -9.959], [-4.292, 0.277, -10.105], [-7.771, -5.62, -9.89], [-4.013, -5.625, -9.752], [-6.038, -8.605, -8.096], [-2.002, -2.804, -8.029], [-10.062, -8.494, -8.028], [-4.012, -1.348, -8.141], [-6.015, -2.759, -7.976], [-8.043, -1.389, -8.048], [-7.992, -7.137, -7.997], [-4.062, -7.164, -7.916], [-8.029, -5.667, -6.022], [-10.037, -9.911, -6.022], [-4.015, -5.667, -6.022], [-6.022, -9.911, -6.022], [-4.015, 0.0, -6.022], [-6.022, -4.245, -6.022], [0.0, 0.0, -6.022], [-2.007, -4.245, -6.022], [-10.037, -8.5, -4.015], [-6.022, -8.5, -4.015], [-6.022, -2.833, -4.015], [-2.007, -2.833, -4.015], [-8.029, -7.089, -4.015], [-4.015, -7.089, -4.015], [-4.015, -1.422, -4.015], [-8.029, -1.422, -4.015], [-8.029, -5.667, -2.007], [-10.037, -9.911, -2.007], [-4.015, -5.667, -2.007], [-6.022, -9.911, -2.007], [-4.015, 0.0, -2.007], [-6.022, -4.245, -2.007], [0.0, 0.0, -2.007], [-2.007, -4.245, -2.007], [-10.037, -8.5, 0.0], [-6.022, -8.5, 0.0], [-6.022, -2.833, 0.0], [-2.007, -2.833, 0.0], [-8.029, -7.089, 0.0], [-4.015, -7.089, 0.0], [-4.015, -1.422, 0.0], [-8.029, -1.422, 0.0], [-8.029, -5.667, 2.007], [-10.037, -9.911, 2.007], [-4.015, -5.667, 2.007], [-6.022, -9.911, 2.007], [-4.015, 0.0, 2.007], [-6.022, -4.245, 2.007], [0.0, 0.0, 2.007], [-2.007, -4.245, 2.007], [-10.037, -8.5, 4.015], [-6.022, -8.5, 4.015], [-6.022, -2.833, 4.015], [-2.007, -2.833, 4.015], [-8.029, -7.089, 4.015], [-4.015, -7.089, 4.015], [-4.015, -1.422, 4.015], [-8.029, -1.422, 4.015], [-8.029, -5.667, 6.022], [-10.037, -9.911, 6.022], [-4.015, -5.667, 6.022], [-6.022, -9.911, 6.022], [-4.015, 0.0, 6.022], [-6.022, -4.245, 6.022], [0.0, 0.0, 6.022], [-2.007, -4.245, 6.022], [-4.008, -7.143, 7.95], [-8.033, -1.391, 8.004], [-4.018, -1.387, 8.051], [-8.03, -7.13, 8.026], [-1.999, -2.796, 8.045], [-6.035, -2.826, 8.045], [-10.03, -8.515, 8.018], [-6.023, -8.537, 8.09], [-3.996, -5.55, 9.765], [-8.062, 0.01, 10.007], [-8.053, -5.699, 10.018], [-3.978, 0.063, 10.062], [-6.048, -4.266, 9.977], [-1.978, -4.198, 10.046], [-10.063, -9.861, 10.097], [-6.006, -9.775, 10.284], [-7.923, -1.712, 11.854], [-3.975, -6.707, 11.854], [-4.04, -1.525, 11.959], [-8.302, -6.961, 12.224], [-6.032, -7.873, 12.321], [-10.393, -8.563, 12.228], [-1.718, -3.356, 12.4], [-6.156, -0.203, 12.627], [-5.778, -3.842, 12.892], [-1.819, 0.139, 13.251], [-10.916, -9.945, 14.219], [-4.691, -0.761, 14.454], [-6.822, -6.296, 14.362], [-8.674, -4.414, 14.379], [-5.124, -8.515, 14.49], [-2.951, -2.866, 14.454], [-3.302, -5.966, 14.679], [-8.211, -8.9, 14.902], [-7.695, -1.817, 15.326], [-4.611, -10.395, 16.37], [-2.651, -0.764, 16.299], [-6.721, -4.564, 16.431], [-4.853, -2.596, 16.451], [-8.854, -6.34, 16.44], [-10.889, -8.295, 16.445], [-1.946, -3.635, 17.19], [-5.685, 0.22, 17.258], [-5.775, -7.329, 17.197], [-4.763, -4.498, 18.379], [-0.8, -0.826, 18.378], [-8.764, -8.349, 18.295], [-2.799, -6.46, 18.414], [-6.838, -2.684, 18.378], [-6.734, -10.206, 18.282], [-3.764, -1.711, 19.318], [-3.789, -9.294, 19.294], [-7.837, -5.466, 19.28], [-4.811, -6.428, 20.292], [-8.796, -2.673, 20.335], [-8.774, -10.222, 20.293], [-2.769, -4.582, 20.364], [-6.802, -0.751, 20.284], [-6.802, -8.311, 20.262], [-5.791, -3.612, 21.297], [-1.787, 0.169, 21.256], [-9.805, -7.383, 21.308], [-8.809, -4.542, 22.307], [-4.831, -0.815, 22.265], [-4.782, -8.352, 22.207], [-6.764, -6.424, 22.238], [-2.784, -2.652, 22.258], [-10.774, -10.187, 22.267], [-7.794, -1.647, 23.259], [-7.752, -9.264, 23.239], [-3.865, -5.546, 23.379]]}}], "notes_on_the_results": {"notes": ["in all of its cells the two crystals have mixed, so the interface isn't abrupt: the barrier there is that of the mixed layer found, and not of the contact's own crystal and face, and the interface energy includes the heat of that reaction, as far as this thin cell and short search let it go", "the search could add or remove atoms at the chemical potentials given, as if from a reservoir, and the interface energy includes what that gained; had the two crystals been their only source, with pure elements left over or the alloy's proportions shifted, the same cells would give 0.73 J/m², or less if those elements reacted in turn"]}, "run_times": ["structure search with the learned potential PET-MAD, 3 runs (91 to 174 atoms): 418 to 736 s each on 16 vCPUs (AMD EPYC).", "r²SCAN relaxation in our DFT code, 3 runs (91 to 174 atoms): 90 to 421 s each on 16 vCPUs (AMD EPYC, Intel Xeon).", "r²SCAN single point in our DFT code (174 atoms): 542 s on 60 vCPUs (AMD EPYC).", "r²SCAN single point in our DFT code (91 atoms): 343 s on 16 vCPUs (Intel Xeon).", "r²SCAN single point in our DFT code (168 atoms): 137 s on 60 vCPUs (Intel Xeon)."]}